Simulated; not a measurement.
{"formula": "Ca2Ti3O8", "space_group": "C2/m", "property": "point defect", "of": {"defect": "interstitial Ca"}, "method": {"name": "HSE06 supercell at one k-point, with the atoms held where r²SCAN left them after a search in PBEsol, and corrected for its size", "program": "VASP 6.6.1, with our DFT code for the band gap and the permittivities, and pydefect 0.10.1 for the correction", "known_error": "This sort of defect wasn't checked systematically, but donors' levels deeper than 0.1 eV were 0.3 eV from measured ones on average, and anion vacancies' 0.5 eV."}, "notes": ["Charges from +2 to 0 were calculated, in a supercell of 78 atoms whose images lie 10.1 Å apart. There, at one mean-value k-point, away from Γ, VASP relaxed six defect structures with PBEsol, and then, with r²SCAN, the best at each charge that the defect held. A relaxation stops, often at its first step in the second functional, once it is predicted to gain under 4 meV more in the first or 8 meV in the second, and that gain is counted. One that runs out of steps may have up to 50 meV left. The size correction (after Kumagai and Oba) uses a static permittivity of 11 to 65 by axis.", "Only its likeliest places were calculated, so a lower one may have been missed. Only the nearest neighbours are listed, so longer bonds may be left out.", "In such a compound of Ti, HSE06's gap may be too wide as well as too narrow, and the levels' depths err with it.", "The remaining notes are on the crystal's structure and ground state.", "In a wide-gap oxide of Ti, V, Nb, Ta, Mo or W, the gap in r²SCAN is typically 0 to 15% below the measured edge of absorption, by our tests."], "caution": "Some of these results are doubtful; see the notes after them.", "structure": {"cell": {"a": 11.134, "b": 6.07, "c": 5.05, "beta": 110.51}, "sites": [["Ca", "4i", 0.2747, 0, 0.8382], ["Ti", "2a", 0, 0, 0], ["Ti", "4h", 0, 0.2662, 0.5], ["O", "4i", 0.0994, 0, 0.4054], ["O", "4i", 0.3965, 0, 0.548], ["O", "8j", 0.1037, 0.2201, 0.8933]], "relaxed_in": "r²SCAN", "starting_structure": "a calculated one from the Materials Project"}, "values": {"host_band_gap_eV": 4.42, "stable_charges": [2, 1, 0], "further_charges_may_be_stable": true, "transition_levels": [{"charges": "+2/+1", "above_valence_band_eV": 3.87, "below_conduction_band_eV": 0.55}, {"charges": "+1/0", "above_valence_band_eV": null, "below_conduction_band_eV": null}]}, "ground_state": {"method": "r²SCAN", "program": "our DFT code", "energy_above_hull_meV_per_atom": 9, "magnetic_order": "none"}, "notes_on_the_results": {"notes": ["VASP then ran HSE06 on two of the defect's structures and on the perfect cell, with the atoms held. Those are the states that were stable in r²SCAN or might become so, and the hybrid hasn't tested any other charge. The valence-band top is the perfect cell's highest level, moved by r²SCAN's step from its k-point to the true top, and the gap of 4.4 eV is HSE06's by our DFT code.", "As the Fermi level rises through the gap, the defect's charge goes from +2 to +1, then 0. (+2/+1) lies 3.87 eV above the valence-band top and 0.55 eV below the conduction-band bottom. (+1/0) isn't settled: at a charge of 0, a further electron may well be held like the one before it, but this method can't show by how much. It isn't known whether the defect can turn negative.", "Counting from the valence-band top, the study from r²SCAN's energies, in the same gap, has (+2/+1) at 3.65 eV; (+1/0) not settled. That study's energy at a charge of +1 isn't plain r²SCAN's, whose self-interaction tends to spread a carrier. The trapped electron's energy is taken from its orbital, as calculated in the same structure without that carrier.", "At a charge of +2, it has 6 O at 2.21 to 2.50 Å, and one Ca atom has moved 1.7 Å away from it. At a charge of +1, with one unpaired electron and 89% of the atoms' spin on two Ti, it has 6 O at 2.20 to 2.51 Å, and one Ca atom has moved 1.7 Å away from it.", "With self-interaction taken out, the study in r²SCAN traps an electron 0.77 eV from the conduction-band bottom, at a charge of +1. Methods can differ by half an eV or more on such a carrier, even on one structure."]}, "run_times": {"this_property": ["Our DFT code, r²SCAN single point (13 atoms, 60 k-points): 7 s on 4 vCPUs (Intel Xeon 6975P-C).", "Our DFT code, HSE06 single point with band energies (13 atoms, 32 k-points, bands at 7 k-points): 51 s on 16 vCPUs (AMD EPYC).", "Our DFT code, r²SCAN single point with band energies (13 atoms, 135 k-points, bands at 4 k-points): 11 s on 4 vCPUs (AMD EPYC).", "Our DFT code, r²SCAN DFPT Γ-point phonons, permittivity and Born charges with their ground state (13 atoms, 60 k-points, further k-points of its own for the field's response): 38 s on 4 vCPUs (AMD EPYC 9R45).", "pydefect, finite-size charge corrections, 14 runs: 2 to 5 s each on 4 vCPUs, summing to 41 s.", "Its runs, timed or not, include those on the perfect crystal, and the semilocal search for the defect's structures."]}}